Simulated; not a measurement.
{"formula": "La3IrSi2", "space_group": "Pnma", "property": "orbital make-up of the electronic states", "method": {"name": "r²SCAN, with Löwdin's projections of the states", "program": "our DFT code", "known_error": "In our tests on 61 crystals, our DFT code and VASP agreed within 0.05 eV on a centre and 1 point on a share nine times in ten, but another choice of orbitals often changes a share by 10 to 60% of itself, and typically moves a centre by 0.1 eV, or by 0.3 for an early metal's d and 0.7 for a metal's p."}, "notes": ["Our DFT code projects the states on free atoms' orbitals, made orthogonal by Löwdin's method, and our own script averages over energy, so counts and shares are approximate.", "A shell's centre is the mean energy of the middle 80% of its filled states, over all its element's atoms, and its marks are the means around their 10% and 90% points. Its count includes its share of the bonds, so a formally empty shell has one too.", "Energies are from the Fermi level, and states are counted down to −12 eV, or −17 for La 5d and Si 3p. A shell may have gaps between its marks, so its centre is a mean and needn't be a level. Weight in a distant band can pull a mark far out, and the centre too.", "Densities of states are of both spins, and are converged to about 5%, except beside narrow peaks and in dips. Those at the Fermi level are averaged over about 0.1 eV, so beside a steep edge they take in its tail.", "The rest of the states lies in shells that aren't named, such as most elements' outer s, or in no orbital, as between the atoms. Most metals' empty p shells aren't projected on, so their neighbours' counts and shares take in part of that weight.", "The d shell of La is wide enough to take in part of the neighbours' states, so its weight in the filled states and at the Fermi level can be too high.", "The f shell of La is empty in the free atom, so its count is mixed in from other states, and its weight in the filled states and at the Fermi level depends much on the projection.", "These states are calculated without spin–orbit coupling, which would split Ir 5d."], "values": {"filled_shells": {"La 5d": {"electrons_per_atom": 2.1, "centre_eV": -2.12, "lower_mark_eV": -6.1, "upper_mark_eV": -0.4}, "La 4f": {"electrons_per_atom": 0.2, "centre_eV": -1.58, "lower_mark_eV": -4.2, "upper_mark_eV": -0.3}, "Ir 5d": {"electrons_per_atom": 7.9, "centre_eV": -2.86, "lower_mark_eV": -4.1, "upper_mark_eV": -1.1}, "Si 3p": {"electrons_per_atom": 2.9, "centre_eV": -2.01, "lower_mark_eV": -4.0, "upper_mark_eV": -0.5}}, "states_at_the_fermi_level_per_eV_per_atom": 0.32, "mean_states_per_eV_per_atom_in_ranges_from_the_fermi_level": {"−1.5 to 0 eV": 0.83, "−0.3 to 0 eV": 0.36, "0 to 0.3 eV": 0.61, "0 to 1.5 eV": 0.83}, "shares_at_the_fermi_level_percent": {"La 5d": 56, "Si 3p": 18, "Ir 5d": 9, "La 4f": 7, "the rest": 10}, "states_at_the_fermi_level_per_eV_per_atom_of_its_element": {"La 5d": 0.36, "La 4f": 0.043, "Ir 5d": 0.17, "Si 3p": 0.17}}, "structure": {"cell": {"a": 12.2, "b": 4.387, "c": 11.731}, "sites": [["La", "4c", 0.0588, 0.25, 0.1222], ["La", "4c", 0.2162, 0.25, 0.7996], ["La", "4c", 0.3829, 0.25, 0.0556], ["Ir", "4c", 0.1275, 0.25, 0.3594], ["Si", "4c", 0.2974, 0.25, 0.4907], ["Si", "4c", 0.4717, 0.25, 0.8143]], "relaxed_in": "r²SCAN", "starting_structure": "a calculated one from the Alexandria database"}, "ground_state": {"method": "r²SCAN", "program": "our DFT code", "energy_above_hull_meV_per_atom": 21, "magnetic_order": "none"}, "notes_on_the_results": {"notes": ["Within 1.5 eV of the Fermi level the density of states, per eV and atom and averaged over about 0.1 eV, is highest (1.23) at −1.00 eV. It stays above half of that from −1.73 to −0.28 eV, which reaches beyond those 1.5 eV. Within 1.5 eV of the Fermi level it is lowest (0.30) at −0.05 eV."]}, "run_times": {"this_property": ["Our DFT code, r²SCAN single point with density of states (24 atoms, 72 k-points, 540-point k-mesh for the density of states): 1.7 min on 16 vCPUs (AMD EPYC)."]}}